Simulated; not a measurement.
{"formula": "Ag7Zn3Al2", "space_group": "P-1", "property": "Bader charges", "method": {"name": "r²SCAN, with Bader's analysis of the density", "program": "our DFT code", "known_error": "In our tests on over 100 crystals, our DFT code's and VASP's mean charges of an element differed by 0.01 e in the median, and by about 0.3 e at most, in perchlorates, where our DFT code's match a calculation with all the electrons."}, "notes": ["Sites are numbered by element in the order of the structure's list, and are given only where an element's atoms differ by 0.05 e or more.", "A Bader charge is not an oxidation state: in a salt it's usually smaller, and in an alloy it also counts how the atoms share the space.", "Our own script averages the atoms' charges, and gives any maximum of the density on a bond between two like atoms of a non-metal or metalloid to those atoms.", "Electrons between the atoms, as in an electride, count as an atom's unless the density has a maximum there."], "caution": "The crystal's structure or ground state is in some doubt; see the notes after the results.", "values": {"mean_charges_e": {"Ag": -0.39, "Zn": 0.14, "Al": 1.16}, "charges_of_unlike_sites_e": {"Ag1": -0.07, "Ag2": -0.45, "Ag3": -0.48, "Ag4": -0.41}, "mean_basin_volumes_Å3": {"Ag": 19.3, "Zn": 14.2, "Al": 10.9}}, "structure": {"cell": {"a": 4.591, "b": 5.01, "c": 9.427, "alpha": 84.95, "beta": 77.57, "gamma": 70.7}, "sites": [["Ag", "1a", 0, 0, 0], ["Ag", "2i", 0.0964, 0.4942, 0.8436], ["Ag", "2i", 0.3039, 0.2988, 0.5389], ["Ag", "2i", 0.482, 0.0988, 0.2274], ["Zn", "1e", 0.5, 0.5, 0], ["Zn", "2i", 0.0954, 0.8411, 0.6108], ["Al", "2i", 0.2829, 0.6516, 0.292]], "relaxed_in": "r²SCAN", "starting_structure": "a calculated one from the Alexandria database"}, "ground_state": {"method": "r²SCAN", "program": "our DFT code", "energy_above_hull_meV_per_atom": 67, "magnetic_order": "none"}, "notes_on_the_results": {"notes": ["The remaining notes are on the crystal's structure and ground state.", "Started from a learned potential's guess instead, DFT relaxes the crystal into another form, with space group C2/m and 16.05 Å³ per atom, which is 30 meV per atom lower, and which the energy above the hull doesn't count."]}, "run_times": {"this_property": ["Our DFT code, r²SCAN single point with Bader charges (12 atoms, 528 k-points): 28 s on 16 vCPUs (AMD EPYC)."]}}